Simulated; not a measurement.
{"formula": "Ta3Ru4Zn", "space_group": "Pmmm", "property": "Mössbauer parameters", "of": {"nucleus": "99Ru"}, "method": {"name": "r²SCAN", "program": "dft", "known_error": "In our tests its isomer shifts missed 11 measured ones by 0.06 mm/s on average, of a range of 1.9."}, "notes": ["The parameters are for atoms at rest. Velocities are for the γ ray of 89.4 keV. The coupling is eQVzz, for the excited level's tabulated quadrupole moment Q of +231 mb (Stone, IAEA, INDC(NDS)-0833, 2021). A site's number counts its element's sites in the structure's order.", "The hyperfine field rests on the calculated magnetic order, leaves out its orbital and dipolar parts, which can be as large, and isn't given as a value. In our tests on two oxides, with parallel spins, it was 0.9 and 2.9 times the measured one.", "The isomer shift is against Ru metal, from the density at the nucleus by a straight line that is fitted to the measured shifts of 11 sites. Four of those are complex ions, which we calculated in salts of our own choice. We haven't compared this nucleus's calculated couplings with measured ones.", "Spin–orbit coupling is left out, which can move the gradients at and beside Ta. In our tests it moved some heavy elements' by next to nothing, and Bi's in Bi₂Se₃ by over half.", "The gradients are those of the magnetic state, whose order, uneven filling of the orbitals or slight distortion can give a site a gradient or an asymmetry that the structure's symmetry forbids."], "caution": "The crystal's structure or ground state is in some doubt; see the notes after the results.", "structure": {"cell": {"a": 3.178, "b": 4.364, "c": 8.725}, "sites": [["Ta", "1a", 0, 0, 0], ["Ta", "2r", 0, 0.5, 0.2614], ["Ru", "1f", 0.5, 0.5, 0], ["Ru", "1h", 0.5, 0.5, 0.5], ["Ru", "2s", 0.5, 0, 0.2475], ["Zn", "1c", 0, 0, 0.5]], "relaxed_in": "r²SCAN", "starting_structure": "a calculated one from the Alexandria database"}, "values": {"sites": {"Ru1": {"isomer_shift_mm_per_s": -0.02, "quadrupole_coupling_mm_per_s": -0.21, "Vzz_1e21_V_per_m2": -2.7, "asymmetry": 0.63, "Vzz_axis": "along c", "contact_hyperfine_field_T": null}, "Ru2": {"isomer_shift_mm_per_s": -0.28, "quadrupole_coupling_mm_per_s": -0.39, "Vzz_1e21_V_per_m2": -5.09, "asymmetry": 0.39, "Vzz_axis": "along b", "contact_hyperfine_field_T": null}, "Ru3": {"isomer_shift_mm_per_s": -0.15, "quadrupole_coupling_mm_per_s": 0.2, "Vzz_1e21_V_per_m2": 2.52, "asymmetry": 0.35, "Vzz_axis": "along a", "contact_hyperfine_field_T": null}}, "mean_isomer_shift_mm_per_s": -0.15}, "ground_state": {"method": "r²SCAN", "program": "dft", "energy_above_hull_meV_per_atom": 34, "magnetic_order": "ferromagnetic", "kind_of_order_is_decided_in_this_method": false}, "notes_on_the_results": {"notes": ["At Ru1 the calculation gives a contact hyperfine field of +0.8 T, counted as positive along the crystal's net spin moment.", "At Ru2 the calculation gives a contact hyperfine field of −0.1 T, counted as positive along the crystal's net spin moment.", "At Ru3 the calculation gives a contact hyperfine field of −0.7 T, counted as positive along the crystal's net spin moment.", "By Löwdin's projections, Ru1's d orbitals hold 7.32 electrons, and dxy + dx²−y² − (dxz + dyz)/2 − dz² is +0.01, with z along the axis of Vzz; Ru2's d orbitals hold 7.55 electrons, and dxy + dx²−y² − (dxz + dyz)/2 − dz² is −0.16, with z along the axis of Vzz; Ru3's d orbitals hold 7.44 electrons, and dxy + dx²−y² − (dxz + dyz)/2 − dz² is −0.02, with z along the axis of Vzz. These counts move charge from anions to cations, so they compare only between sites with like neighbours, and to about 0.03 electron. A positive imbalance makes Vzz more positive, but uneven p orbitals, which aren't counted, often outweigh it.", "The remaining notes are on the crystal's structure and ground state.", "The crystal lies 34 meV per atom above another structure of this formula, one built by analogy with a form of Ru₄ZnSi₃, in space group P4/mmm.", "The magnetic order is undecided, since the lowest states are too close to rank with confidence. DFT often gives a metal weak moments that the real one lacks, so this one's may not be real.", "The moments vanish in a run with spin–orbit coupling, so the magnetic order that is given may exist only without it."]}, "run_times": {"this_property": ["r²SCAN single point with electric field gradients, 2 runs (8 atoms, spin-polarised): 35 s (1,540 k-points) and 2.5 min (3,276 k-points) on 16 vCPUs.", "r²SCAN single point (8 atoms, 704 k-points, spin-polarised): 64 s on 16 vCPUs (Intel Xeon).", "Together these used 66 vCPU-minutes."]}}